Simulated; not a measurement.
{"formula": "Sr2GaSnBi", "space_group": "Pmmn", "property": "Bader charges", "method": {"name": "r²SCAN+rVV10, with Bader's analysis of the density", "program": "our DFT code", "known_error": "In our tests on over 100 crystals, our DFT code's and VASP's mean charges of an element differed by 0.01 e in the median, and by about 0.3 e at most, in perchlorates, where our DFT code's match a calculation with all the electrons."}, "notes": ["A Bader charge is not an oxidation state: in a salt it's usually smaller, and in an alloy it also counts how the atoms share the space.", "Our own script averages the atoms' charges, and gives any maximum of the density on a bond between two like atoms of a non-metal or metalloid to those atoms.", "Electrons between the atoms, as in an electride, count as an atom's unless the density has a maximum there.", "The values leave out spin–orbit coupling."], "structure": {"origin_choice": 2, "cell": {"a": 4.555, "b": 8.791, "c": 8.221}, "sites": [["Sr", "4e", 0.25, 0.4994, 0.237], ["Ga", "2a", 0.25, 0.25, 0.5855], ["Sn", "2b", 0.25, 0.75, 0.5884], ["Bi", "2a", 0.25, 0.25, 0.9175]], "relaxed_in": "r²SCAN+rVV10", "starting_structure": "a calculated one from the Alexandria database"}, "values": {"mean_charges_e": {"Sr": 1.39, "Ga": -0.32, "Sn": -1.04, "Bi": -1.42}, "mean_basin_volumes_Å3": {"Sr": 21.5, "Ga": 25.8, "Sn": 43.7, "Bi": 52.1}}, "ground_state": {"method": "r²SCAN+rVV10", "program": "our DFT code", "energy_above_hull_meV_per_atom": 67, "magnetic_order": "none"}, "notes_on_the_results": {"notes": ["The remaining notes are on the crystal's structure and ground state.", "Spin–orbit coupling takes the ground state's density of states at the Fermi level from 0.20 to 0.25 per eV per atom."]}, "run_times": {"this_property": ["Our DFT code, r²SCAN+rVV10 single point with Bader charges (10 atoms, 270 k-points): 17 s on 16 vCPUs (AMD EPYC)."]}}